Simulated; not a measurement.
{"formula": "BiC3N3H6S6", "space_group": "P-1", "property": "Bader charges", "method": {"name": "r²SCAN+rVV10, with Bader's analysis of the density", "program": "our DFT code", "known_error": "In our tests on over 100 crystals, our DFT code's and VASP's mean charges of an element differed by 0.01 e in the median, and by about 0.3 e at most, in perchlorates, where our DFT code's match a calculation with all the electrons."}, "notes": ["Sites are numbered by element in the order of the structure's list, and are given only where an element's atoms differ by 0.05 e or more.", "A Bader charge is not an oxidation state: in a salt it's usually smaller, and in an alloy it also counts how the atoms share the space.", "Our own script averages the atoms' charges, and gives any maximum of the density on a bond between two like atoms of a non-metal or metalloid to those atoms.", "The values leave out spin–orbit coupling.", "The remaining notes are on the crystal's structure and ground state.", "Without spin–orbit coupling, the gap in r²SCAN+rVV10 of a compound of Pb, Bi or Po can be far wider than the real one, as it is in PbTe and Bi₂Te₃.", "With spin–orbit coupling a gap in r²SCAN+rVV10 is usually too narrow, so it needn't be nearer the real one than the gap without."], "values": {"mean_charges_e": {"Bi": 1.44, "C": 0.2, "N": -1.28, "H": 0.46, "S": -0.16}, "charges_of_unlike_sites_e": {"C1": 0.2, "C2": 0.22, "C3": 0.17, "S1": -0.17, "S2": -0.25, "S3": -0.19, "S4": -0.11, "S5": -0.12, "S6": -0.13}, "mean_basin_volumes_Å3": {"Bi": 21.3, "C": 8.3, "N": 15.3, "H": 3.6, "S": 28.0}}, "structure": {"cell": {"a": 5.82, "b": 8.232, "c": 12.393, "alpha": 104.29, "beta": 94.86, "gamma": 90.05}, "sites": [["Bi", "2i", 0.0383, 0.1429, 0.189], ["C", "2i", 0.1282, 0.472, 0.3842], ["C", "2i", 0.1495, 0.3289, 0.992], ["C", "2i", 0.357, 0.0821, 0.7384], ["N", "2i", 0.1794, 0.6272, 0.4434], ["N", "2i", 0.2003, 0.3902, 0.9081], ["N", "2i", 0.5146, 0.1874, 0.7202], ["H", "2i", 0.0654, 0.7204, 0.443], ["H", "2i", 0.0933, 0.3729, 0.8373], ["H", "2i", 0.3161, 0.6473, 0.5024], ["H", "2i", 0.3421, 0.4657, 0.9143], ["H", "2i", 0.3418, 0.7817, 0.2261], ["H", "2i", 0.478, 0.2549, 0.6632], ["S", "2i", 0.1002, 0.0481, 0.6574], ["S", "2i", 0.1031, 0.7895, 0.0238], ["S", "2i", 0.1298, 0.5648, 0.699], ["S", "2i", 0.3099, 0.3121, 0.3907], ["S", "2i", 0.3251, 0.3714, 0.113], ["S", "2i", 0.4185, 0.9805, 0.8423]], "relaxed_in": "r²SCAN+rVV10", "starting_structure": "a calculated one from the Materials Project"}, "ground_state": {"method": "r²SCAN+rVV10", "program": "our DFT code", "energy_above_hull_meV_per_atom": 88, "magnetic_order": "none"}, "run_times": {"this_property": ["Our DFT code, r²SCAN+rVV10 single point with Bader charges (38 atoms, 80 k-points): 25 s on 16 vCPUs (AMD EPYC)."]}}